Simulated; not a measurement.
{"title": "HF replacing H on (*N)₂(*NH)SiH, with NH₃ as the proton's relay, on β-Si₃N₄(0001) with 6.0 Si–H and 6.0 NH per nm²", "sort": "exchange of an end group", "process": "chemical etching, by neutral molecules or atoms in a vacuum, with no ions, light or solvent", "equation": "(*N)₂(*NH)SiH + HF(g) + NH₃(g) → (*N)₂(*NH)SiF + H₂(g) + NH₃(g)", "notation": "A star marks an atom that is bound to the rest of the solid, a dot a dangling bond, and (g) one molecule or atom in the gas.", "surface": "β-Si₃N₄(0001) with 6.0 Si–H and 6.0 NH per nm².", "molecules": ["HF, hydrogen fluoride", "NH₃, ammonia"], "series": [{"series": "A molecule breaks one of a surface atom's bonds (the etchant: HF; the surface: β-Si₃N₄(0001) with 6.0 Si–H and 6.0 NH per nm²; the site: 1; the bond: to H; the atom's end groups: H; the atom's bonds to the solid: 3)", "what_changes": "the proton's relay", "here": "NH₃"}, {"series": "A molecule breaks one of a surface atom's bonds (the etchant: HF; the proton's relay: NH₃; the atom's end groups: H; the atom's bonds to the solid: 3; the kind of bond: an end group's)", "what_changes": "the surface and its site", "here": "β-Si₃N₄(0001) with 6.0 Si–H and 6.0 NH per nm²; site 1; (*N)₂(*NH)SiH; bond to H"}], "method": {"slab": "The slab was cut from the bulk crystal, with five atomic planes. Its lowest layers are held at the bulk's places, and their cut bonds are capped with H. Its top was annealed with the learned potential PET-MAD-S 1.6, and r²SCAN+rVV10 then chose among several forms. For this record DFT relaxed all but the 60 held atoms of the slab's 141 (Si₄₅N₆₀H₃₆), in a periodic cell of 13.16 by 13.16 Å at 120° (1.50 nm²) that is 30 Å high. The cell's sides and the held atoms' places were set beforehand, with our DFT code, another plane-wave PAW code.", "dft": "Plane-wave PAW DFT in VASP 6.6.1, with a cutoff of 500 eV, the Γ point alone, Gaussian smearing of 0.01 eV and a dipole correction. Each gas is one molecule in a box, at the same cutoff. The PAW datasets are VASP's F_GW_new, H_GW, N_GW_new and Si, whose projectors are applied in real space on slabs. Structures were converged on r²SCAN+rVV10's own forces, to 0.03 eV/Å unless a doubt says otherwise, by our optimiser, in which a learned potential only chooses the next point. Each energy is then a single point from a fresh start, with its total moment held at a whole number. Where a closed shell on a slab had orbitals that polarise easily, or a narrow gap, a start with opposed moments was tried too, and a triplet if that won, if the gap was narrow or, in r²SCAN+rVV10, if one atom had filled and empty levels close together. A molecule with a small gap was tried at other total moments. Other methods began from r²SCAN+rVV10's moments, and on a slab kept an open shell's total. The lowest state is given, and that search can miss a lower one. The values in HSE06-D3(BJ), rev-vdW-DF2 and RPBE are such single points on r²SCAN+rVV10's structures, and not those methods' own minima or saddles. RPBE has no dispersion term, so can put a state that dispersion binds, as it does a large adsorbed molecule, far too high. Short launches in RPBE start each run, seed its spins, and print the charges of r²SCAN+rVV10's orbitals, which they then hold still. Their energies and forces, of which VASP can warn, aren't used. HSE06's exact exchange is on VASP's coarser grid (PRECFOCK = Fast), which by an estimate puts about 1% of such cases off by 0.02 to 0.05 eV, or over 10% of a small value.", "search": "Paths were searched with the potential PET-MAD (PET-MAD-S 1.6, learned from r²SCAN without spin), with D3(BJ) added. From 1 choice of reacting atoms it relaxed 179 poses with the bonds half made, tried to climb from 30 of them to saddles, and drove the bonds from 16 other starts, and found 26 paths, repeats included. 7 of the lowest paths were then tried in DFT. The record gives one that runs downhill from the gas if there is one, and otherwise the lowest, preferring those without side reactions. Each saddle has a negative curvature in DFT, and was followed down on both sides. A lower path, or another reaction altogether, may exist. Any barrier between the gas and the path's start wasn't searched for in DFT. Beside those counts, a second search from 40 new starts, with another learned potential, offered DFT two further paths. The path that is given came from it. The lowest product was also sought by a second search, from new starts. Adsorbed forms were then sought again, by 234 relaxations on PET-MAD, this time also keeping those in which a proton passes to a base. DFT relaxed none of the new forms.", "clusters": "A value “on a cluster” is the slab's in HSE06-D3(BJ), plus the named method's less HSE06-D3(BJ)'s on H11FN4Si, which is cut from each structure around the reacting atoms, with H on its 5 cut bonds. A gas is its own cluster. Those runs are PySCF's, all-electron and scalar-relativistic (X2C), with density fitting and no counterpoise correction. The functionals are in x2c-TZVPPall with added diffuse functions, and the VV10 and rVV10 terms are evaluated on densities that were converged without them. CCSD(T) is on restricted Hartree–Fock orbitals in x2c-TZVPPall, with a frozen core, and without the empty natural orbitals that MP2 and HSE06 hardly fill. MP2 adds those orbitals and the step to x2c-QZVPPall with diffuse functions, without extrapolating. Whatever the cluster leaves out, such as most of a molecule's binding by dispersion, stays the hybrid's. As a test of the cut, the change from r²SCAN+rVV10 to HSE06-D3(BJ) in the reaction energy differs by 0.02 eV between cluster and slab, or 1% of that value. In six steps of deposition, ωB97M-V's values on a cluster lay a mean 0.07 eV (6%) from its values on the whole slab in our DFT code, mostly binding more, and 0.19 eV (25%) for one adsorption.", "zero_point_terms": "They are harmonic, from the vibrations of 12 atoms at and around the reacting bonds, with all the others held. DFT's are from central differences of 0.03 Å, which soften the turning of an X–H, so that a free H₂'s or HF's reads up to about 200i cm⁻¹. "}, "known_errors": ["Where 17 saddles from the same search were set against experiments, mostly for small molecules on silicon and metals, r²SCAN+rVV10's energy from the gas was off by 0.38 eV on average (70% of their mean size), and too low in 16. Against seven measured activation energies of eliminations from silanes, halodisilanes and germanes in the gas, r²SCAN+rVV10 with zero-point terms was off by 0.18 eV on average (8%), and missed our mark on the changes between like reactions (0.28 eV off, or about 100% of their mean size). On those molecules ωB97M-V (7%) and CCSD(T) (5%) met our marks. The highest step of one atom's removal didn't predict the measured activation energies of eight whole etches of Si and SiO₂, and missed our mark. Three of those, all by halogens or their atoms, had a stage for which no path to a stable product was found, and the other five were off by 0.8 eV on average (about 80%). These checks, and any counts of repeated searches, are from calculations in our DFT code, another code. The quickest 26 of 28 steps that were searched afresh in both codes had the same sort of outcome, though in one a search found only a part of the path. Their r²SCAN+rVV10 barriers and other energies differed by a mean 0.018 eV (under 2%), and by at most 0.05 eV but for two reaction energies (0.13 and 0.28 eV), whose searches probably found different products. The other 2 weren't compared.", "In a random 44 steps with a whole barrier, a harder search from another seed moved that by a mean 0.04 eV (3%), and lowered no highest saddle by over 0.05 eV, but in two it found only a barrier 0.3 or 0.5 eV (5 or 48%) higher. Of eight with a partial or stray path, it lowered one by 1.05 eV (75% of those barriers' mean). Of 11 with no barrier, it gave a saddle in one. ", "Energies are electronic ones, extrapolated to no smearing, with no zero-point, thermal or entropy terms and no spin–orbit coupling. They hold for this slab and coverage, and the slab's size wasn't varied for this case.", "A lower adsorbed form may still lie nearby. "], "doubts": ["The crystal's own narrow channels run straight through the slab, to its held back.", "Some of these results are doubtful; see the notes after them."], "reacting_bonds": {"mechanism_searched": "The reacting Si atom gains F, and the H atom from which it parts gains H. The proton goes by way of NH₃, which takes it and gives up one of its own.", "site_and_mechanism": "by a relay", "bonds_to_form": ["Si85–F142", "N144–H143", "H133–H145"], "bonds_to_break": ["F142–H143", "N144–H145", "Si85–H133"]}, "outcome": "One saddle was found on the path.", "values": [{"quantity": "barrier, for a part of the step", "definition": "The energy of the saddle less that of the path's start.", "eV": {"r²SCAN+rVV10": 1.4, "CCSD(T) on a cluster": 1.59, "HSE06-D3(BJ)": 1.52, "rev-vdW-DF2": 1.41, "RPBE": 1.62, "ωB97M-V on a cluster": 1.54}, "agreement": "The slab's 3 methods with dispersion span 0.12 eV, or 9% of r²SCAN+rVV10's value.", "zero_point_term_to_add_eV": {"r²SCAN+rVV10": -0.02}}, {"quantity": "saddle's energy from the gas, for a part of the step", "definition": "The energy of the saddle less that of the reactants apart. It's negative where the saddle lies below the gas's level.", "eV": {"r²SCAN+rVV10": 0.2, "CCSD(T) on a cluster": 0.61, "HSE06-D3(BJ)": 0.41, "rev-vdW-DF2": 0.29, "RPBE": 1.07, "ωB97M-V on a cluster": 0.5}, "agreement": "The slab's 3 methods with dispersion agree on the sign, and span 0.21 eV, or 105% of r²SCAN+rVV10's value. RPBE, without dispersion, has the same sign as r²SCAN+rVV10.", "zero_point_term_to_add_eV": {"r²SCAN+rVV10": 0.14}}, {"quantity": "reverse barrier, for a part of the step", "definition": "The energy of the saddle less that of the path's end.", "eV": {"r²SCAN+rVV10": 2.18, "CCSD(T) on a cluster": 2.49, "HSE06-D3(BJ)": 2.21, "rev-vdW-DF2": 2.12, "RPBE": 2.33, "ωB97M-V on a cluster": 2.39}, "agreement": "The slab's 3 methods with dispersion span 0.09 eV, or 4% of r²SCAN+rVV10's value.", "zero_point_term_to_add_eV": {"r²SCAN+rVV10": 0.14}}, {"quantity": "adsorption energy", "definition": "The energy of the path's start less that of the reactants apart. It's negative where the gas binds, before it reacts. Only places near the reacting sites were searched.", "eV": {"r²SCAN+rVV10": -1.2, "CCSD(T) on a cluster": -0.98, "HSE06-D3(BJ)": -1.11, "rev-vdW-DF2": -1.12, "RPBE": -0.56, "ωB97M-V on a cluster": -1.04}, "agreement": "The slab's 3 methods with dispersion agree on the sign, and span 0.09 eV, or 7% of r²SCAN+rVV10's value. RPBE, without dispersion, has the same sign as r²SCAN+rVV10.", "zero_point_term_to_add_eV": {"r²SCAN+rVV10": 0.16}}, {"quantity": "reaction energy", "definition": "The energy of the products apart less that of the reactants apart. It's negative where the step releases energy. The surface after was relaxed from this path's end, and may not be in its lowest form.", "eV": {"r²SCAN+rVV10": -1.62, "CCSD(T) on a cluster": -1.52, "HSE06-D3(BJ)": -1.42, "rev-vdW-DF2": -1.49, "RPBE": -1.32, "ωB97M-V on a cluster": -1.52}, "agreement": "The slab's 3 methods with dispersion agree on the sign, and span 0.20 eV, or 12% of r²SCAN+rVV10's value. RPBE, without dispersion, has the same sign as r²SCAN+rVV10.", "zero_point_term_to_add_eV": {"r²SCAN+rVV10": -0.14}}, {"quantity": "reaction energy before anything leaves", "definition": "The energy of the path's end less that of the reactants apart.", "eV": {"r²SCAN+rVV10": -1.98, "CCSD(T) on a cluster": -1.89, "HSE06-D3(BJ)": -1.8, "rev-vdW-DF2": -1.83, "RPBE": -1.27, "ωB97M-V on a cluster": -1.89}, "agreement": "The slab's 3 methods with dispersion agree on the sign, and span 0.18 eV, or 9% of r²SCAN+rVV10's value. RPBE, without dispersion, has the same sign as r²SCAN+rVV10.", "zero_point_term_to_add_eV": {"r²SCAN+rVV10": -0.01}}, {"quantity": "desorption energy of what leaves", "definition": "The energy of the products apart less that of the path's end. It includes the surface's relaxation afterwards, and no barrier to it was searched for.", "eV": {"r²SCAN+rVV10": 0.36, "CCSD(T) on a cluster": 0.37, "HSE06-D3(BJ)": 0.39, "rev-vdW-DF2": 0.34, "RPBE": -0.05, "ωB97M-V on a cluster": 0.37}, "agreement": "The slab's 3 methods with dispersion agree on the sign, and span 0.05 eV, or 14% of r²SCAN+rVV10's value. RPBE, without dispersion, has the opposite sign to r²SCAN+rVV10.", "zero_point_term_to_add_eV": {"r²SCAN+rVV10": -0.13}}], "notes": ["Where two minima follow each other on the path, the saddle between them wasn't located. They can differ in conformation or in bonding.", "A separate search over sites and conformers found no product of this equation alone that lies more than 0.05 eV below this path's.", "No rate is given, since the barrier or the vibrations that were calculated don't support one."], "states": {"about": "All of these are r²SCAN+rVV10's, unless a key names another method. An atom's number is its place in the cell, and a bonded neighbour is any atom within about 1.3 times the sum of the covalent radii, which at a saddle can be a mere contact. Energies count from the surface before the step, with any arriving gas far away. An imaginary wavenumber is from DFT's curvature along a direction that the optimiser's model gave, so its size is roughly a lower limit. Stiff vibrations are the harmonic ones above 1300 cm⁻¹, of the atoms around the reacting bonds alone. A slab's gap and edges are those of the whole thin slab at its k-points, surface states and underside included, so they aren't the material's own. Where a molecule has no bound empty level, its LUMO is a state of its box. The dipole is the whole cell's, and is positive where its positive end is on top. Bader's charges are from VASP's smooth valence density, in basins that critic2 found, and in tests lay up to 0.23 e from those of our DFT code (about 6% of Si's, and 10% of H's). ", "in_order": [{"state": "the surface before the step", "is": "a minimum", "lengths_Å": {"Si85–H133": 1.48}, "stiff_vibrations_per_cm": [2218, 3538], "bonded_neighbours_Å": {"Si85": "H133 1.48, N99 1.71, N94 1.73, N79 1.73", "H133": "Si85 1.48"}, "bader_charges_e": {"Si85": 2.99, "H133": -0.67}, "gap_eV": {"r²SCAN+rVV10": 4.53, "HSE06-D3(BJ)": 4.93}, "band_edges_from_the_vacuum_eV": {"r²SCAN+rVV10": {"highest_filled": -5.15, "lowest_empty": -0.63}, "HSE06-D3(BJ)": {"highest_filled": -5.74, "lowest_empty": -0.82}}, "dipole_e_Å": -0.03}, {"state": "the first arriving gas", "is": "a molecule of HF", "lengths_Å": {"F142–H143": 0.92}, "stiff_vibrations_per_cm": [4055], "bonded_neighbours_Å": {"F142": "H143 0.92", "H143": "F142 0.92"}, "bader_charges_e": {"F142": -0.77, "H143": 0.77}, "homo_lumo_gap_eV": {"r²SCAN+rVV10": 9.72, "HSE06-D3(BJ)": 10.73}}, {"state": "the second arriving gas", "is": "a molecule of NH₃", "lengths_Å": {"N144–H145": 1.01}, "stiff_vibrations_per_cm": [1663, 1665, 3449, 3570, 3574], "bonded_neighbours_Å": {"N144": "H146 1.01, H145 1.01, H147 1.01", "H145": "N144 1.01"}, "bader_charges_e": {"N144": -1.23, "H145": 0.41}, "homo_lumo_gap_eV": {"r²SCAN+rVV10": 6.21, "HSE06-D3(BJ)": 6.75}}, {"state": "the path's start", "is": "a minimum", "energy_eV": -1.2, "lengths_Å": {"Si85–F142": 4.62, "N144–H143": 1.52, "H133–H145": 2.81, "F142–H143": 1.0, "N144–H145": 1.02, "Si85–H133": 1.48}, "stiff_vibrations_per_cm": [1649, 1659, 2184, 2487, 3436, 3501, 3543, 3572], "bonded_neighbours_Å": {"Si85": "H133 1.48, N99 1.72, N79 1.73, N94 1.73", "H133": "Si85 1.48", "F142": "H143 1.00", "H143": "F142 1.00", "N144": "H146 1.01, H145 1.02, H147 1.02", "H145": "N144 1.02"}, "bader_charges_e": {"Si85": 2.99, "H133": -0.68, "F142": -0.82, "H143": 0.71, "N144": -1.3, "H145": 0.46, "sum over the atoms from the gas": 0.0}, "gap_eV": {"r²SCAN+rVV10": 4.15, "HSE06-D3(BJ)": 4.53}, "dipole_e_Å": 0.36}, {"state": "intermediate 1", "is": "a minimum", "energy_eV": 0.16, "lengths_Å": {"Si85–F142": 1.78, "N144–H143": 1.02, "H133–H145": 1.34, "F142–H143": 2.56, "N144–H145": 1.08, "Si85–H133": 1.54}}, {"state": "the saddle", "is": "a saddle", "energy_eV": 0.2, "lengths_Å": {"Si85–F142": 1.68, "N144–H143": 1.01, "H133–H145": 0.97, "F142–H143": 2.7, "N144–H145": 1.3, "Si85–H133": 1.66}, "angles_deg": {"H143–F142–Si85": 115, "H133–Si85–F142": 79, "F142–H143–N144": 83, "H145–N144–H143": 111, "N144–H145–H133": 178, "Si85–H133–H145": 117}, "imaginary_wavenumber_per_cm": 284, "bonded_neighbours_Å": {"Si85": "H133 1.66, F142 1.68, N99 1.74, N94 1.76, N79 1.80", "H133": "H145 0.97, Si85 1.66", "F142": "Si85 1.68", "H143": "N144 1.01", "N144": "H143 1.01, H147 1.01, H146 1.02, H145 1.30", "H145": "H133 0.97, N144 1.30"}, "bader_charges_e": {"Si85": 3.11, "H133": -0.54, "F142": -0.87, "H143": 0.49, "N144": -1.24, "H145": 0.42}, "gap_eV": {"r²SCAN+rVV10": 3.92, "HSE06-D3(BJ)": 4.32}, "dipole_e_Å": 0.45}, {"state": "the path's end", "is": "a minimum", "energy_eV": -1.98, "lengths_Å": {"Si85–F142": 1.61, "N144–H143": 1.01, "H133–H145": 0.75, "F142–H143": 3.7, "N144–H145": 2.53, "Si85–H133": 4.8}, "stiff_vibrations_per_cm": [1651, 1662, 3438, 3537, 3562, 3568, 4292], "bonded_neighbours_Å": {"Si85": "F142 1.61, N99 1.70, N94 1.71, N79 1.72", "H133": "H145 0.75", "F142": "Si85 1.61", "H143": "N144 1.01", "N144": "H143 1.01, H147 1.01, H146 1.02", "H145": "H133 0.75"}, "bader_charges_e": {"Si85": 3.14, "H133": -0.03, "F142": -0.87, "H143": 0.44, "N144": -1.28, "H145": 0.03}, "gap_eV": {"r²SCAN+rVV10": 4.45, "HSE06-D3(BJ)": 4.84}, "dipole_e_Å": 0.13}, {"state": "the surface after the step", "is": "a minimum", "lengths_Å": {"Si85–F142": 1.61}, "stiff_vibrations_per_cm": [3534], "bonded_neighbours_Å": {"Si85": "F142 1.61, N99 1.70, N94 1.71, N79 1.72", "F142": "Si85 1.61"}, "bader_charges_e": {"Si85": 3.14, "F142": -0.86}, "gap_eV": {"r²SCAN+rVV10": 4.54, "HSE06-D3(BJ)": 4.95}, "band_edges_from_the_vacuum_eV": {"r²SCAN+rVV10": {"highest_filled": -5.27, "lowest_empty": -0.74}, "HSE06-D3(BJ)": {"highest_filled": -5.87, "lowest_empty": -0.91}}, "dipole_e_Å": -0.13}, {"state": "the first leaving gas", "is": "a molecule of H₂", "lengths_Å": {"H133–H145": 0.74}, "stiff_vibrations_per_cm": [4381], "bonded_neighbours_Å": {"H133": "H145 0.74", "H145": "H133 0.74"}, "bader_charges_e": {"H133": 0.0, "H145": 0.0}, "homo_lumo_gap_eV": {"r²SCAN+rVV10": 10.86, "HSE06-D3(BJ)": 11.46}}, {"state": "the second leaving gas", "is": "a molecule of NH₃", "lengths_Å": {"N144–H143": 1.01}, "stiff_vibrations_per_cm": [1661, 1662, 3443, 3564, 3565], "bonded_neighbours_Å": {"H143": "N144 1.01", "N144": "H147 1.01, H146 1.01, H143 1.01"}, "bader_charges_e": {"H143": 0.39, "N144": -1.2}, "homo_lumo_gap_eV": {"r²SCAN+rVV10": 6.21, "HSE06-D3(BJ)": 6.76}}]}, "structures": {"about": "Positions in Å of the reacting groups and the atoms that hold them, with the vacuum along +z. The minima and saddles are r²SCAN+rVV10's. The slab is periodic in its plane, so two bonded atoms may be printed a cell apart.", "the path's start": "N79 1.97 1.39 11.54; Si85 1.55 2.21 13.00; N94 2.19 3.81 13.17; N99 -0.16 2.39 12.95; H133 1.98 1.41 14.17; F142 -2.26 3.89 15.01; H143 -1.53 3.40 15.50; N144 -0.38 2.60 16.10; H145 0.51 3.04 15.92; H146 -0.45 2.47 17.10; H147 -0.37 1.69 15.66", "the saddle": "N79 1.95 1.38 11.57; Si85 1.55 2.11 13.17; N94 2.24 3.72 13.19; N99 -0.14 2.41 12.90; H133 2.94 1.30 13.61; F142 1.20 1.72 14.77; H143 3.35 1.42 16.38; N144 3.84 1.87 15.61; H145 3.33 1.53 14.46; H146 3.69 2.87 15.67; H147 4.83 1.68 15.63", "the path's end": "N79 1.99 1.40 11.54; Si85 1.55 2.23 12.98; N94 2.19 3.81 13.16; N99 -0.15 2.37 12.95; H133 4.36 -0.80 15.41; F142 2.00 1.41 14.28; H143 4.54 1.95 16.92; N144 4.37 2.39 16.02; H145 4.43 -0.06 15.38; H146 3.36 2.48 15.92; H147 4.76 3.33 16.07"}, "notes_on_the_results": {"doubts": ["F142–H143 parted between the path's start and intermediate 1, where no saddle was located, so the saddles given are those of other parts of the step.", "Intermediate 1 lies 1.36 eV above the path's start. No path up to it was converged, so a higher saddle may lie there."]}, "run_times": ["search for the step's paths with the learned potential PET-MAD and D3(BJ) (147 atoms): 9,055 s on 16 vCPUs (AMD EPYC).", "starts for a second search with the learned potential PET-MAD and D3(BJ) (147 atoms): 482 s on 8 vCPUs (AMD EPYC).", "searches for saddles and their ends with a learned potential, and not DFT (147 atoms): 174 s on one shared H100.", "single points on a second search's paths with the learned potential PET-MAD and D3(BJ) (147 atoms): 125 s on 4 vCPUs (AMD EPYC).", "search for the lowest product with the learned potential PET-MAD and D3(BJ), 2 runs (143 to 147 atoms): 166 to 215 s each on 16 vCPUs (Intel Xeon).", "first guesses at the step's saddles with the learned potential PET-MAD and D3(BJ) (143 atoms): 404 s on 16 vCPUs (Intel Xeon).", "relaxations with a learned potential, and not DFT (141 atoms): 8 s on one shared H100.", "checks of the proposed structures with the learned potential PET-MAD and D3(BJ) (143 atoms): 82 s on 8 vCPUs (AMD EPYC).", "search for adsorbed complexes with the learned potential PET-MAD and D3(BJ), 2 runs (147 atoms): 710 to 1,340 s each on 16 vCPUs (AMD EPYC).", "single points of a molecule or a capped cluster in HSE06-D3(BJ), ωB97M-V, r²SCAN+rVV10, in a triple-zeta basis, in PySCF, 9 runs (2 to 17 atoms): 8 to 90 s each on 8 vCPUs (AMD EPYC, Intel Xeon).", "CCSD(T) of a molecule or a capped cluster in a triple-zeta basis, with MP2 in a quadruple-zeta one, in PySCF, 9 runs (2 to 17 atoms): 4 to 262 s each on 8 vCPUs (AMD EPYC, Intel Xeon)."]}